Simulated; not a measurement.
{"fragment": "IrF6", "formula": "IrF6", "covered_by": "C2H5*, 4 in the cell, or 3.9 a nm²", "face": "IrAl(110)", "about": "Part of a network of reactions for the thermal atomic layer deposition of IrAl on itself. The slab was cut from the crystal at rev-vdW-DF2's lattice (a = 3.006 Å), and is 6.5 Å thick, with its lowest 50% of atoms held and Al and Ir outermost. In rev-vdW-DF2 it had the lowest surface energy, by only 1 to 3%, of 8 endings of 5 low-index faces that aren't polar, each in its smallest cell, at chemical potentials midway between those of the film's equilibria with its two neighbouring solids. In rev-vdW-DF2's tests of this slab with Cl, CO and an adatom, a finer k-mesh than the energies' moved an energy of adsorption by up to 0.04 eV (2.2%), a wider cell (where the site was the same) by 0.02 eV (1.0%), and more held layers by 0.08 eV (4.1%), where the percentages are of those energies' mean size.", "method": "Plane-wave PAW DFT in our DFT code. rev-vdW-DF2 made the structures and vibrations, from starts that learned potentials proposed, and r²SCAN+rVV10, optB88-vdW and RPBE are single points on those structures. optB88-vdW is close kin to rev-vdW-DF2, so their agreement shows little. RPBE has no dispersion, so it binds large fragments too weakly, to the slab and to each other. A star marks what is adsorbed. Energies are electronic, with no zero-point energy unless they say so. PET-MAD ran with D3 dispersion. The slab is Al32Ir32, with its lowest 32 atoms held, in a cell of 1.02 nm² by 22.5 Å, with a dipole correction. Its k-mesh is 2×2 shifted for structures and 3×3 for energies, which are extrapolated from a Gaussian smearing of 0.2 eV. Each energy had a search for lower electronic states. rev-vdW-DF2's also tested for a magnet, and the other methods have spin only where it found one. In a bond or a structure the slab's atoms are marked (s) and the layer's (l), and z is from the slab's highest atom under the layer alone. Atoms count as bonded within 1.22 times the sum of their covalent radii plus 0.1 Å, and hollows of different stacking aren't told apart. Wavenumbers are with the slab held still, so by the reduced mass the stretch of a bond to one of its atoms is too low, by up to about half where that atom is much the lighter. The layer is held still too, so the stretch of a heavy atom's bond to one of its light atoms can be several times too low. The layer's copies are spectators, and whatever the equation names is added to them. Every structure has that same count, which stay whole on the slab but are arranged anew, and its energy is taken against the layer alone, as its own search arranged it, which needn't be the lowest way. What is added can squeeze the spectators into the rest of a small cell, which can cost more than on a wide face at this coverage. Only a metal atom that is added, bare or in a complex, may bond to spectators, and not if one of its ligands is their like. Any other bond to one counts as another species, and so as another step. Whether such a layer would form, or last at a process's temperature, isn't tested here.", "the_layer_alone_in_rev-vdW-DF2": {"copies_by_their_bonds": {"C to 1 Ir": 4}}, "known_errors": ["Against 9 binding energies of H, O and small molecules on Ru, Rh and Ir, derived from measurements, the mean absolute error was 0.33 eV (29% of the mean size) in rev-vdW-DF2, 0.49 (43%) in r²SCAN+rVV10, 0.33 (29%) in optB88-vdW and 0.29 (25%) in RPBE. In rev-vdW-DF2, all of them were too strong. RPBE's error is mostly that of NH₃ and two alkanes, which it binds too weakly or not at all. In rev-vdW-DF2, 7 differences between them of over 0.2 eV (0.61 on average) were 25% off, and 100% had the right sign. So rev-vdW-DF2 missed our pass mark (0.2 eV and 25%, with differences under 50% off and 85% right in sign). Trends between faces are barely tested. No measured case had a halogen, a precursor or a large ligand, or was on Mo or a compound.", "In all 26 whole reactions that were checked against tabulated enthalpies (of metal halides, carbonyls and RuO₄), all four methods put the way from the gaseous precursor to the film too far uphill, by a mean 1.6 to 1.9 eV a molecule (47% to 57% of the mean size). Their spread doesn't show this error, and how it's shared among the steps is unknown.", "That check is of clean faces. Among spectators only two values were checked, water's binding among O on Ru and CO's barrier to burning among O on Rh (with 0.44 of a layer, against the measured 0.5), and the mean absolute error was 0.18 eV (20% of the mean size) in rev-vdW-DF2, 0.33 (37%) in r²SCAN+rVV10, 0.18 (21%) in optB88-vdW and 0.27 (30%) in RPBE. These are too few for a pass.", "A lower arrangement may exist. A fragment that is no step's reactant has seldom had such a start.", "Of 161 random states and tops on covered faces, a search twice as long from another seed found one lower by over 0.1 eV for 29 (18%), by 1.12 eV at most, and only a higher one for 25. It found one for 1 of the 2 that had none.", "In 14 random cases with no spin in the narrower cells, VASP's r²SCAN+rVV10 gave the saddles' heights over their two ends within 0.008 eV of this program's on average (1.0% of their mean size), and 0.04 eV at worst."], "search": "The learned potential PET-MAD relaxed 56 starts, and then 32 changes to the lowest. The starts brought the free molecule down onto the layer or into a hole in it, or took its poses from the clean face, so a lower form may lie behind a barrier. Some were set aside, as it broke up (4 starts). Another learned potential relaxed the lowest again. DFT relaxed 2 of the proposed structures.", "reaction": "IrF6(g) → IrF6*", "its_energy_eV": {"covered": {"rev-vdW-DF2": -4.78, "r²SCAN+rVV10": -5.35, "optB88-vdW": -5.1, "RPBE": -2.52, "range": "2.83 eV, 64% of their mean size (0.57 eV without RPBE)", "signs": "agree"}}, "entrance": "PET-MAD pressed the molecule through the layer onto the slab and lifted it off in several ways, and DFT relaxed only the highest point of the lowest one or two, with the height of its centre held and springs that keep its bonds from stretching far, which can raise it. A point whose layer then moved by over 0.8 Å is passed over, so the easiest way in may be lower. It lay 5.4 Å from the slab, and at -0.94 eV against the free molecule in rev-vdW-DF2. So no clear barrier over the gas was seen, but the potential may hide one further in. The layer moved by up to 0.6 Å in that relaxation, so a point further in may lie higher.", "in_rev-vdW-DF2": {"bonded": "Ir to 1 Ir; F to 1 Al (×3)", "bonds_to_the_slab_Å": {"Ir1–Ir(s)": [2.82], "F3–Al(s)": [1.78], "F5–Al(s)": [1.8], "F7–Al(s)": [1.8]}, "own_bonds_Å": {"Ir1–F2": 1.92, "Ir1–F3": 2.26, "Ir1–F4": 1.89, "Ir1–F5": 2.27, "Ir1–F6": 1.9, "Ir1–F7": 2.12}, "bader_charge_e": -2.31, "bader_charges_e": {"Ir1": 1.69, "F2": -0.57, "F3": -0.8, "F4": -0.52, "F5": -0.8, "F6": -0.52, "F7": -0.79}, "work_function_eV": {"the_layer_alone": 4.53, "with_it": 5.77}, "to_the_nearest_spectators_Å": ["F2–H(l) 2.20", "F4–H(l) 2.33", "F5–H(l) 2.53"], "structure_Å": "Ir1 0.00 0.00 2.56; F2 -1.75 -0.43 3.22; F3 -1.24 1.73 1.82; F4 0.94 -1.12 3.77; F5 -0.13 -2.15 1.85; F6 0.35 1.54 3.60; F7 1.99 0.39 1.97; Ir(s) -0.34 -0.03 -0.23; Al(s) -1.19 2.41 0.17; Al(s) 0.52 -2.49 0.21; Al(s) 2.27 -0.01 0.23; H(l) -3.60 -0.13 2.06; H(l) 2.08 -2.67 2.46; H(l) -1.76 -3.95 2.55"}, "notes": ["So that value says nothing of the layer's effect, and isn't given."], "run_times": ["a search for a fragment's layers with the learned potential PET-MAD (134 atoms): 3,719 s on 16 vCPUs (AMD EPYC).", "anneals by molecular dynamics, and relaxations with a learned potential, and not DFT (92 atoms): 114 s on one shared H100.", "relaxations with a learned potential, and not DFT, 2 runs (92 to 99 atoms): 2 to 3 s each on one shared H100.", "rev-vdW-DF2 relaxation of a slab in our DFT code, 7 runs (92 to 99 atoms): 55 to 159 s each on 16 vCPUs (AMD EPYC).", "rev-vdW-DF2 single point on a slab in our DFT code, with a search for lower electronic states, 7 runs (92 to 99 atoms): 19 to 546 s each on 16 vCPUs (AMD EPYC, Intel Xeon).", "a search for a fragment's poses with the learned potential PET-MAD (71 atoms): 830 s on 16 vCPUs (AMD EPYC).", "a search for a fragment's poses among spectators with the learned potential PET-MAD (99 atoms): 935 s on 16 vCPUs (Intel Xeon).", "r²SCAN+rVV10 single point on a slab in our DFT code, with a search for lower electronic states, 4 runs (92 to 99 atoms): 136 to 902 s each on 16 vCPUs (Intel Xeon).", "optB88-vdW single point on a slab in our DFT code, with a search for lower electronic states, 4 runs (92 to 99 atoms): 41 to 189 s each on 16 vCPUs (AMD EPYC, Intel Xeon).", "RPBE single point on a slab in our DFT code, with a search for lower electronic states, 4 runs (92 to 99 atoms): 31 to 226 s each on 16 vCPUs (AMD EPYC, Intel Xeon).", "rev-vdW-DF2 force constants of an adsorbate by finite differences in our DFT code, 2 runs (99 atoms): 162 to 552 s each on 16 vCPUs (AMD EPYC, Intel Xeon).", "rev-vdW-DF2 relaxation with a molecule's height held in our DFT code, with the learned potential PET-MAD choosing the steps, 2 runs (99 atoms): 168 to 220 s each on 16 vCPUs (AMD EPYC)."]}